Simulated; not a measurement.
{"formula": "CrICl2", "space_group": "C2/m", "property": "band gap", "method": {"name": "HSE06, without phonons or spin–orbit coupling, but for the values that name the coupling", "program": "dft", "known_error": "In our tests on 44 magnetic insulators of 3d metals, HSE06 missed the measured gap, mostly an edge of absorption, by 0.7 eV on average, and was usually too wide."}, "notes": ["Whether the gap is direct is judged in the zone of the magnetic cell, which is twice as large as the crystal's primitive cell and folds its bands.", "Excitations within a partly filled d shell can absorb light far below this gap.", "That is with the moments along c, and is only an estimate, since a magnet's band edges may be other states in the two methods.", "The remaining notes are on the crystal's structure and ground state.", "r²SCAN+U+rVV10 can choose the wrong magnetic order, or give one to a crystal that really has none."], "structure": {"cell": {"a": 6.065, "b": 11.449, "c": 6.239, "beta": 102.55}, "sites": [["Cr", "4g", 0, 0.174, 0], ["I", "4i", 0.22, 0, 0.2552], ["Cl", "8j", 0.2311, 0.3154, 0.2209]], "relaxed_in": "r²SCAN+U+rVV10 (U = 1 eV on Cr)", "starting_structure": "a calculated one, made by putting other elements into a structure from the Materials Project or the Crystallography Open Database and relaxing it with the learned potential PET-OMat"}, "values": {"band_gap_eV": 2.76, "gap_type": "indirect", "least_direct_gap_eV": 2.8, "band_gap_with_spin_orbit_eV": 2.68, "sizes_of_the_largest_moments_within_atomic_spheres_μB": {"Cr": 2.84}}, "ground_state": {"method": "r²SCAN+U+rVV10", "program": "dft", "energy_above_hull_meV_per_atom": 9, "band_gap_eV": 1.89, "band_gap_with_spin_orbit_eV": 1.81, "magnetic_order": "antiferromagnetic"}, "notes_on_the_results": {"notes": ["The gap with spin–orbit coupling is HSE06's, less the 0.08 eV that the coupling takes from the gap in r²SCAN+U+rVV10 on this structure."]}, "run_times": {"this_property": ["HSE06 single point with band energies (16 atoms, 24 k-points, bands at 5 k-points, spin-polarised): 41 s on 16 vCPUs (AMD EPYC)."]}}